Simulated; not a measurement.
{"formula": "Y2Ag", "space_group": "P4/mmm", "property": "altermagnetism and spin splitting", "method": {"name": "r²SCAN", "program": "dft", "known_error": "Its classing of a given order agreed with a second analysis for all 137 antiferromagnets in our tests, so it is as sure as the calculated order and structure."}, "notes": ["The remaining notes are on the crystal's structure and ground state.", "r²SCAN can give a metal moments that are too large, or that the real one lacks, and can choose the wrong order."], "caution": "The crystal's structure or ground state is in some doubt; see the notes after the results.", "structure": {"cell": {"a": 3.637, "c": 12.376}, "sites": [["Y", "1a", 0, 0, 0], ["Y", "1d", 0.5, 0.5, 0.5], ["Y", "2g", 0, 0, 0.2912], ["Ag", "2h", 0.5, 0.5, 0.1484]], "relaxed_in": "r²SCAN", "starting_structure": "a calculated one from the Alexandria database"}, "values": {"is_altermagnet": false, "largest_spin_moment_within_a_sphere_μB": 0.62}, "ground_state": {"method": "r²SCAN", "program": "dft", "energy_above_hull_meV_per_atom": 29, "magnetic_order": "antiferromagnetic"}, "notes_on_the_results": {"notes": ["In the calculated order, spins are parallel out to 11.50 Å, and opposed in all of the Y2–Y2 pairs at 12.38 Å and in all at 12.90 Å. That leaves out the Y atoms with smaller moments. An element's sites are numbered as they come in the structure. The real crystal's pattern can be another.", "It isn't an altermagnet, since a translation takes one spin's atoms to the other's, which makes the two spins' bands the same at every k-point. None of the orders that were searched is one.", "The remaining notes are on the crystal's structure and ground state.", "The crystal lies 29 meV per atom above another structure of this formula, one built by analogy with a form of Y₂Au, in space group Pnma."]}}